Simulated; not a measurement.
{"formula": "CuGaO2", "space_group": "R-3m", "property": "the optical frequencies, with the atoms that move in each", "method": {"name": "lattice dynamics at Γ, starting from the crystal as relaxed in revPBE+D3", "program": "our DFT code", "run_in": "revPBE+D3", "as_run": ["Our DFT code calculated the vibrations at Γ by perturbation theory in revPBE+D3, for the relaxed crystal."], "in_general": "The harmonic frequencies at the zone centre of the primitive cell are calculated in the ground state's own method and magnetic order, for a metal or an insulator. They leave out the longitudinal shift, anharmonicity and the rest of the zone, so they can't show that a crystal is stable. Against 15 or more crystals' measurements, r²SCAN's and HSE06's highest frequency was typically 2 or 3% off, more if soft. Our DFT code gives the force constants, or VASP the forces on displaced atoms, from which our own scripts take them. The scripts impose the crystal's symmetry and the acoustic sum rule, and find the modes."}, "notes": ["Our DFT code calculated the vibrations at Γ by perturbation theory in revPBE+D3, for the relaxed crystal."], "structure": {"cell": {"a": 2.976, "c": 17.319}, "sites": [["Cu", "3a", 0, 0, 0], ["Ga", "3b", 0, 0, 0.5], ["O", "6c", 0, 0, 0.1075]], "relaxed_in": "revPBE+D3", "starting_structure": "a calculated one from the Materials Project"}, "values": {"lowest_optical_vibration_at_Γ_in_cm⁻¹": 125, "highest_vibration_at_Γ_without_the_longitudinal_shift_in_cm⁻¹": 699}, "notes_on_the_results": {"notes": ["Optical vibrations at Γ in cm⁻¹, each with the element that has the largest share of its kinetic energy: 125 (×2, 60% Cu), 342 (52% Ga), 357 (×2, 100% O), 378 (×2, 75% O), 609 (80% O), 699 (100% O). In a polar crystal these are the transverse frequencies.", "Each element's frequency in cm⁻¹, if one of its atoms moved in every primitive cell, all in step, with the other atoms held, as a root mean square over sites and directions: Cu 209, Ga 231 and O 458. That leaves out the forces between an atom and its own copies, the nearest 3.0 Å away, so an atom that moved alone could be far faster. The root mean square of all the frequencies at Γ, with the three acoustic ones as zero, is 359 cm⁻¹."]}, "run_times": {"this_calculation": ["Our DFT code, revPBE+D3 DFPT Γ-point phonons with their ground state (4 atoms, 432 k-points): 76 s on 4 vCPUs (Intel Xeon)."]}}